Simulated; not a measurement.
{"series": "Core levels after adsorption of SiHMe3 on the metals, nitrides and oxides that meet in selective deposition", "what_changes": "the surface", "about": "These values are gathered from the members' own records, and the series may have further members that aren't given here. A pair of members is compared in the methods that have both. The methods disagree on it if two put it in opposite orders, each by more than any stated margin, and it's otherwise too close to tell if one is within that margin. Signs are counted likewise. A percentage is null where the mean size is within the margin. Agreement between methods doesn't show that they're right.", "quantities": [{"quantity": "Si 2p3/2 binding energy from the Fermi level, in eV", "methods_and_checks": ["Plane-wave PAW DFT in VASP 6.6.1, as the difference of total energies with and without a core hole, corrected on a surface for the hole's periodic images. Each functional takes the same structure, which r²SCAN+rVV10 in our DFT code relaxed, mostly from a learned potential's proposal. Each element's binding energies are tied to one measured line, so the functionals' agreement on their size shows little, and it's their changes between members that test them. The runs have a frozen core, and on our test molecules r²SCAN's 2p shifts of Al, Si, P and S were on average 6 to 7% larger than all-electron PySCF's, by up to 0.6 eV, and some metals' were off by as large a share or more. A small shift whose initial- and final-state parts nearly cancel can be off by a larger one. A member with unlike atoms of an element gives the sort that its note names. Unless the quantity names an element, that atom can be of another element from one member to the next, as the one that binds comes first. Outside metals each face has its own zero, its vacuum level, so a change of binding energy between faces includes that of their potentials, and spectra wouldn't show it as it stands. Members can differ in their site and coverage, and their own records have the known errors."], "members": [{"member": "bare Cu(111)", "note": "2p3/2 of Si in SiHMe3, bonded to H and 3 C; its sort is unchecked against measurements", "r²SCAN": 100.27, "RPBE": 100.28, "PBEsol": 100.19}, {"member": "bare Ru(0001)", "note": "2p3/2 of Si in SiHMe3, bonded to H and 3 C; its sort is unchecked against measurements", "r²SCAN": 100.15, "RPBE": 100.16, "PBEsol": 100.02}, {"member": "Ru(0001), with a quarter layer of O in hcp hollows (2×2)", "note": "2p3/2 of Si in SiHMe3, bonded to H and 3 C; its sort is unchecked against measurements", "r²SCAN": 100.35, "RPBE": 100.34, "PBEsol": 100.28}, {"member": "Mo(110), with half a layer of O in threefold hollows (2×1)", "note": "2p3/2 of Si in SiHMe3, bonded to H and 3 C; its sort is unchecked against measurements", "r²SCAN": 100.26, "RPBE": 100.25, "PBEsol": 100.2}, {"member": "bare TiN(100)", "note": "2p3/2 of Si in SiHMe3, bonded to H and 3 C; its own record has a doubt; its sort is unchecked against measurements. With a hole in every cell the work function is under 2 eV, so the species probably draws too many electrons.", "r²SCAN": 102.11, "RPBE": 101.98, "PBEsol": 101.88}], "agreement": {"margin": 0.1, "all methods": {"on_each_member's_sign": {"agree": 5, "disagree": 0}, "on_each_pair's_order": {"agree": 6, "disagree": 0, "too_close_to_tell": 4}}, "RPBE against r²SCAN": {"on_each_member's_sign": {"agree": 5, "disagree": 0}, "on_each_pair's_order": {"agree": 6, "disagree": 0, "too_close_to_tell": 4}, "mean_difference": -0.026, "mean_absolute_difference_as_percent_of_the_mean_size": 0.0, "mean_absolute_difference_in_changes_between_members_as_percent_of_their_mean_size": 7.5}, "PBEsol against r²SCAN": {"on_each_member's_sign": {"agree": 5, "disagree": 0}, "on_each_pair's_order": {"agree": 7, "disagree": 0, "too_close_to_tell": 3}, "mean_difference": -0.114, "mean_absolute_difference_as_percent_of_the_mean_size": 0.1, "mean_absolute_difference_in_changes_between_members_as_percent_of_their_mean_size": 10.0}}}, {"quantity": "shift from free SiHMe3's Si bonded to H and 3 C, in eV", "methods_and_checks": ["Plane-wave PAW DFT in VASP 6.6.1, as the difference of total energies with and without a core hole, corrected on a surface for the hole's periodic images. Each functional takes the same structure, which r²SCAN+rVV10 in our DFT code relaxed, mostly from a learned potential's proposal. Each element's binding energies are tied to one measured line, so the functionals' agreement on their size shows little, and it's their changes between members that test them. The runs have a frozen core, and on our test molecules r²SCAN's 2p shifts of Al, Si, P and S were on average 6 to 7% larger than all-electron PySCF's, by up to 0.6 eV, and some metals' were off by as large a share or more. A small shift whose initial- and final-state parts nearly cancel can be off by a larger one. A member with unlike atoms of an element gives the sort that its note names. Unless the quantity names an element, that atom can be of another element from one member to the next, as the one that binds comes first. Outside metals each face has its own zero, its vacuum level, so a change of binding energy between faces includes that of their potentials, and spectra wouldn't show it as it stands. Members can differ in their site and coverage, and their own records have the known errors."], "members": [{"member": "bare Cu(111)", "note": "2p3/2 of Si in SiHMe3, bonded to H and 3 C; counted from free SiHMe3's Si bonded to H and 3 C; its sort is unchecked against measurements", "r²SCAN": -0.85, "RPBE": -1.03, "PBEsol": -0.88}, {"member": "bare Ru(0001)", "note": "2p3/2 of Si in SiHMe3, bonded to H and 3 C; counted from free SiHMe3's Si bonded to H and 3 C; its sort is unchecked against measurements", "r²SCAN": -0.77, "RPBE": -0.9, "PBEsol": -0.8}, {"member": "Ru(0001), with a quarter layer of O in hcp hollows (2×2)", "note": "2p3/2 of Si in SiHMe3, bonded to H and 3 C; counted from free SiHMe3's Si bonded to H and 3 C; its sort is unchecked against measurements", "r²SCAN": -0.41, "RPBE": -0.56, "PBEsol": -0.41}, {"member": "Mo(110), with half a layer of O in threefold hollows (2×1)", "note": "2p3/2 of Si in SiHMe3, bonded to H and 3 C; counted from free SiHMe3's Si bonded to H and 3 C; its sort is unchecked against measurements", "r²SCAN": -0.62, "RPBE": -0.77, "PBEsol": -0.63}, {"member": "bare TiN(100)", "note": "2p3/2 of Si in SiHMe3, bonded to H and 3 C; counted from free SiHMe3's Si bonded to H and 3 C; its own record has a doubt; its sort is unchecked against measurements. With a hole in every cell the work function is under 2 eV, so the species probably draws too many electrons.", "r²SCAN": -1.15, "RPBE": -1.32, "PBEsol": -1.21}, {"member": "hydroxylated monoclinic HfO₂(-111), with 2.3 terminal OH and 2.3 bridging OH per nm²", "note": "2p3/2 of Si in SiHMe3, bonded to H and 3 C; counted from free SiHMe3's Si bonded to H and 3 C; its sort is unchecked against measurements", "r²SCAN": -0.19, "HSE06": -0.16, "PBEsol": -0.27}], "agreement": {"margin": 0.1, "all methods": {"on_each_member's_sign": {"agree": 6, "disagree": 0}, "on_each_pair's_order": {"agree": 14, "disagree": 0, "too_close_to_tell": 1}}, "PBEsol against r²SCAN": {"on_each_member's_sign": {"agree": 6, "disagree": 0}, "on_each_pair's_order": {"agree": 14, "disagree": 0, "too_close_to_tell": 1}, "mean_difference": -0.035, "mean_absolute_difference_as_percent_of_the_mean_size": 5.3, "mean_absolute_difference_in_changes_between_members_as_percent_of_their_mean_size": 8.8}, "RPBE against r²SCAN": {"on_each_member's_sign": {"agree": 5, "disagree": 0}, "on_each_pair's_order": {"agree": 9, "disagree": 0, "too_close_to_tell": 1}, "mean_difference": -0.156, "mean_absolute_difference_as_percent_of_the_mean_size": 20.5, "mean_absolute_difference_in_changes_between_members_as_percent_of_their_mean_size": 7.0}}}, {"quantity": "C 1s binding energy from the Fermi level, in eV", "methods_and_checks": ["Plane-wave PAW DFT in VASP 6.6.1, as the difference of total energies with and without a core hole, corrected on a surface for the hole's periodic images. Each functional takes the same structure, which r²SCAN+rVV10 in our DFT code relaxed, mostly from a learned potential's proposal. Each element's binding energies are tied to one measured line, so the functionals' agreement on their size shows little, and it's their changes between members that test them. The runs have a frozen core, and on our test molecules r²SCAN's 2p shifts of Al, Si, P and S were on average 6 to 7% larger than all-electron PySCF's, by up to 0.6 eV, and some metals' were off by as large a share or more. A small shift whose initial- and final-state parts nearly cancel can be off by a larger one. A member with unlike atoms of an element gives the sort that its note names. Unless the quantity names an element, that atom can be of another element from one member to the next, as the one that binds comes first. Outside metals each face has its own zero, its vacuum level, so a change of binding energy between faces includes that of their potentials, and spectra wouldn't show it as it stands. Members can differ in their site and coverage, and their own records have the known errors."], "members": [{"member": "bare Cu(111)", "note": "1s of C in SiHMe3, bonded to 3 H and Si; its own record has a doubt; its sort is unchecked against measurements. With a hole in every cell the work function is under 2 eV, so the species probably draws too many electrons.", "r²SCAN": 284.6, "RPBE": 284.7, "PBEsol": 284.55}, {"member": "bare Ru(0001)", "note": "1s of C in SiHMe3, bonded to 3 H and Si; the mean of 2 at 283.94 and 1 at 283.50 in r²SCAN; its sort is unchecked against measurements", "r²SCAN": 283.79, "RPBE": 283.84, "PBEsol": 283.72}, {"member": "Ru(0001), with a quarter layer of O in hcp hollows (2×2)", "note": "1s of C in SiHMe3, bonded to 3 H and Si; its sort is unchecked against measurements", "r²SCAN": 284.13, "RPBE": 284.22, "PBEsol": 284.09}, {"member": "Mo(110), with half a layer of O in threefold hollows (2×1)", "note": "1s of C in SiHMe3, bonded to 3 H and Si; its own record has a doubt; its sort is unchecked against measurements. With a hole in every cell the work function is under 2 eV, so the species probably draws too many electrons.", "r²SCAN": 284.23, "RPBE": 284.33, "PBEsol": 284.22}, {"member": "bare TiN(100)", "note": "1s of C in SiHMe3, bonded to 3 H and Si; its own record has a doubt; its sort is unchecked against measurements. With a hole in every cell the work function is under 2 eV, so the species probably draws too many electrons.", "r²SCAN": 285.73, "RPBE": 285.61, "PBEsol": 285.56}], "agreement": {"margin": 0.1, "all methods": {"on_each_member's_sign": {"agree": 5, "disagree": 0}, "on_each_pair's_order": {"agree": 9, "disagree": 0, "too_close_to_tell": 1}}, "RPBE against r²SCAN": {"on_each_member's_sign": {"agree": 5, "disagree": 0}, "on_each_pair's_order": {"agree": 9, "disagree": 0, "too_close_to_tell": 1}, "mean_difference": 0.044, "mean_absolute_difference_as_percent_of_the_mean_size": 0.0, "mean_absolute_difference_in_changes_between_members_as_percent_of_their_mean_size": 11.3}, "PBEsol against r²SCAN": {"on_each_member's_sign": {"agree": 5, "disagree": 0}, "on_each_pair's_order": {"agree": 9, "disagree": 0, "too_close_to_tell": 1}, "mean_difference": -0.068, "mean_absolute_difference_as_percent_of_the_mean_size": 0.0, "mean_absolute_difference_in_changes_between_members_as_percent_of_their_mean_size": 8.0}}}, {"quantity": "shift from free SiHMe3's C bonded to 3 H and Si, in eV", "methods_and_checks": ["Plane-wave PAW DFT in VASP 6.6.1, as the difference of total energies with and without a core hole, corrected on a surface for the hole's periodic images. Each functional takes the same structure, which r²SCAN+rVV10 in our DFT code relaxed, mostly from a learned potential's proposal. Each element's binding energies are tied to one measured line, so the functionals' agreement on their size shows little, and it's their changes between members that test them. The runs have a frozen core, and on our test molecules r²SCAN's 2p shifts of Al, Si, P and S were on average 6 to 7% larger than all-electron PySCF's, by up to 0.6 eV, and some metals' were off by as large a share or more. A small shift whose initial- and final-state parts nearly cancel can be off by a larger one. A member with unlike atoms of an element gives the sort that its note names. Unless the quantity names an element, that atom can be of another element from one member to the next, as the one that binds comes first. Outside metals each face has its own zero, its vacuum level, so a change of binding energy between faces includes that of their potentials, and spectra wouldn't show it as it stands. Members can differ in their site and coverage, and their own records have the known errors."], "members": [{"member": "bare Cu(111)", "note": "1s of C in SiHMe3, bonded to 3 H and Si; counted from free SiHMe3's C bonded to 3 H and Si; its own record has a doubt; its sort is unchecked against measurements. With a hole in every cell the work function is under 2 eV, so the species probably draws too many electrons.", "r²SCAN": -0.47, "RPBE": -0.59, "PBEsol": -0.51}, {"member": "bare Ru(0001)", "note": "1s of C in SiHMe3, bonded to 3 H and Si; the mean of 2 at -0.94 and 1 at -1.38 in r²SCAN; counted from free SiHMe3's C bonded to 3 H and Si; its sort is unchecked against measurements", "r²SCAN": -1.09, "RPBE": -1.2, "PBEsol": -1.1}, {"member": "Ru(0001), with a quarter layer of O in hcp hollows (2×2)", "note": "1s of C in SiHMe3, bonded to 3 H and Si; counted from free SiHMe3's C bonded to 3 H and Si; its sort is unchecked against measurements", "r²SCAN": -0.58, "RPBE": -0.67, "PBEsol": -0.59}, {"member": "Mo(110), with half a layer of O in threefold hollows (2×1)", "note": "1s of C in SiHMe3, bonded to 3 H and Si; counted from free SiHMe3's C bonded to 3 H and Si; its own record has a doubt; its sort is unchecked against measurements. With a hole in every cell the work function is under 2 eV, so the species probably draws too many electrons.", "r²SCAN": -0.6, "RPBE": -0.67, "PBEsol": -0.61}, {"member": "bare TiN(100)", "note": "1s of C in SiHMe3, bonded to 3 H and Si; counted from free SiHMe3's C bonded to 3 H and Si; its own record has a doubt; its sort is unchecked against measurements. With a hole in every cell the work function is under 2 eV, so the species probably draws too many electrons.", "r²SCAN": -1.49, "RPBE": -1.67, "PBEsol": -1.52}, {"member": "hydroxylated monoclinic HfO₂(-111), with 2.3 terminal OH and 2.3 bridging OH per nm²", "note": "1s of C in SiHMe3, bonded to 3 H and Si; counted from free SiHMe3's C bonded to 3 H and Si; its sort is unchecked against measurements", "r²SCAN": -0.33, "HSE06": -0.31, "PBEsol": -0.38}], "agreement": {"margin": 0.1, "all methods": {"on_each_member's_sign": {"agree": 6, "disagree": 0}, "on_each_pair's_order": {"agree": 12, "disagree": 0, "too_close_to_tell": 3}}, "PBEsol against r²SCAN": {"on_each_member's_sign": {"agree": 6, "disagree": 0}, "on_each_pair's_order": {"agree": 12, "disagree": 0, "too_close_to_tell": 3}, "mean_difference": -0.025, "mean_absolute_difference_as_percent_of_the_mean_size": 3.3, "mean_absolute_difference_in_changes_between_members_as_percent_of_their_mean_size": 4.0}, "RPBE against r²SCAN": {"on_each_member's_sign": {"agree": 5, "disagree": 0}, "on_each_pair's_order": {"agree": 7, "disagree": 0, "too_close_to_tell": 3}, "mean_difference": -0.114, "mean_absolute_difference_as_percent_of_the_mean_size": 13.5, "mean_absolute_difference_in_changes_between_members_as_percent_of_their_mean_size": 9.8}}}, {"quantity": "shift from the substrate's own line, of a surface atom that the species has changed, in eV", "methods_and_checks": ["Plane-wave PAW DFT in VASP 6.6.1, as the difference of total energies with and without a core hole, corrected on a surface for the hole's periodic images. Each functional takes the same structure, which r²SCAN+rVV10 in our DFT code relaxed, mostly from a learned potential's proposal. Each element's binding energies are tied to one measured line, so the functionals' agreement on their size shows little, and it's their changes between members that test them. The runs have a frozen core, and on our test molecules r²SCAN's 2p shifts of Al, Si, P and S were on average 6 to 7% larger than all-electron PySCF's, by up to 0.6 eV, and some metals' were off by as large a share or more. A small shift whose initial- and final-state parts nearly cancel can be off by a larger one. A member with unlike atoms of an element gives the sort that its note names. Unless the quantity names an element, that atom can be of another element from one member to the next, as the one that binds comes first. Outside metals each face has its own zero, its vacuum level, so a change of binding energy between faces includes that of their potentials, and spectra wouldn't show it as it stands. Members can differ in their site and coverage, and their own records have the known errors."], "members": [{"member": "bare Cu(111)", "note": "2p3/2 of surface Cu bonded to H and 9 Cu; its sort is unchecked against measurements", "r²SCAN": 0.0, "RPBE": 0.0, "PBEsol": 0.01}, {"member": "bare Ru(0001)", "note": "3d5/2 of surface Ru bonded to H and 9 Ru; its sort is unchecked against measurements", "r²SCAN": -0.31, "RPBE": -0.31, "PBEsol": -0.27}, {"member": "Ru(0001), with a quarter layer of O in hcp hollows (2×2)", "note": "3d5/2 of surface Ru bonded to H and 9 Ru; its sort is unchecked against measurements", "r²SCAN": -0.37, "RPBE": -0.35, "PBEsol": -0.33}, {"member": "Mo(110), with half a layer of O in threefold hollows (2×1)", "note": "3d5/2 of surface Mo bonded to H, O and 10 Mo; its sort is unchecked against measurements", "r²SCAN": 0.19, "RPBE": 0.14, "PBEsol": 0.15}, {"member": "bare TiN(100)", "note": "2p3/2 of surface Ti bonded to 5 N and H; its sort is unchecked against measurements", "r²SCAN": 0.05, "RPBE": 0.03, "PBEsol": 0.03}, {"member": "hydroxylated monoclinic HfO₂(-111), with 2.3 terminal OH and 2.3 bridging OH per nm²", "note": "4f7/2 of surface Hf bonded to 6 O and H; its sort is unchecked against measurements", "r²SCAN": 0.19, "HSE06": 0.22, "PBEsol": 0.17}], "agreement": {"margin": 0.1, "all methods": {"on_each_member's_sign": {"agree": 4, "disagree": 0, "too_close_to_tell": 2}, "on_each_pair's_order": {"agree": 12, "disagree": 0, "too_close_to_tell": 3}}, "PBEsol against r²SCAN": {"on_each_member's_sign": {"agree": 4, "disagree": 0, "too_close_to_tell": 2}, "on_each_pair's_order": {"agree": 12, "disagree": 0, "too_close_to_tell": 3}, "mean_difference": 0.00167, "mean_absolute_difference_as_percent_of_the_mean_size": 15.3, "mean_absolute_difference_in_changes_between_members_as_percent_of_their_mean_size": 14.0}, "RPBE against r²SCAN": {"on_each_member's_sign": {"agree": 3, "disagree": 0, "too_close_to_tell": 2}, "on_each_pair's_order": {"agree": 8, "disagree": 0, "too_close_to_tell": 2}, "mean_difference": -0.01, "mean_absolute_difference_as_percent_of_the_mean_size": 9.8, "mean_absolute_difference_in_changes_between_members_as_percent_of_their_mean_size": 10.8}}}]}